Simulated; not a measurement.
{"formula": "K2AgNpCl8", "space_group": "P2/m", "property": "relaxed structure and formation energy", "method": {"name": "r²SCAN+rVV10", "program": "dft", "known_error": "On compounds of Pa to Cm in our tests, with or without rVV10, it missed over 50 measured formation enthalpies by 0.07 to 0.08 eV per atom and 147 volumes by 2.2% on average."}, "notes": ["A learned potential took the relaxation's first steps, and DFT finished it. No distortion of lower symmetry was looked for, except any that an order of spins or orbitals brings, so the crystal may be unstable against one.", "The values with spin–orbit coupling rest on a further run, with no atom moved and the spins started along c. All the others leave it out. With Pa to Cm we haven't tested the coupling's effect on the formation energy against measurement, and it can differ much between functionals and between programs.", "The hull is built from a list of measured and predicted phases of these elements, in the same method. Most of those were relaxed by a learned potential and then loosely by DFT, which in a few left the potential's cell as it was.", "In our tests the cohesive energies of 22 transition metals missed by 0.4 eV per atom on average, and a compound carries its elements' errors in proportion.", "In our tests the cohesive energies of Th to Cm missed by up to 1 eV per atom.", "A label such as Cl1 counts that element's sites, in the structure's order.", "The formation energy is relative to bcc K, fcc Ag, α-Np and Cl₂ molecules.", "Our list of phases has no other structure of this formula, so none was compared.", "A partly filled 5f shell has several states in r²SCAN, and a calculation can end in one that is up to 0.1 eV per atom above the lowest, with another gap and another ranking of the magnetic orders.", "The moments on neptunium are the spins alone, without the orbital moment, which opposes the spin and is usually as large or larger. The real moments on neptunium, and their order, may be quite different, or they may vanish.", "Neptunium has no stable isotope, so this crystal is radioactive.", "Its two gaps alone don't show whether spin–orbit coupling has inverted the bands.", "With spin–orbit coupling a gap in r²SCAN+rVV10 is usually too narrow, unless the bands are inverted, so it needn't be nearer the real one than the gap without.", "r²SCAN+rVV10 can choose the wrong magnetic order, or give one to a crystal that really has none."], "caution": "Some of these results are doubtful; see the notes after them.", "structure": {"cell": {"a": 6.53, "b": 8.268, "c": 6.681, "beta": 93.55}, "sites": [["K", "2i", 0, 0.2375, 0], ["Ag", "1g", 0.5, 0, 0.5], ["Np", "1h", 0.5, 0.5, 0.5], ["Cl", "2m", 0.3074, 0, 0.1878], ["Cl", "2n", 0.2906, 0.5, 0.1594], ["Cl", "4o", 0.266, 0.2672, 0.6241]], "relaxed_in": "r²SCAN+rVV10", "before_relaxation": {"source": "a calculated one from the Alexandria database", "space_group": "P2/m", "cell": {"a": 6.548, "b": 9.884, "c": 6.712, "beta": 97.59}, "sites": [["K", "2i", 0, 0.2303, 0], ["Ag", "1g", 0.5, 0, 0.5], ["Np", "1h", 0.5, 0.5, 0.5], ["Cl", "2m", 0.2517, 0, 0.2092], ["Cl", "2n", 0.2597, 0.5, 0.1678], ["Cl", "4o", 0.2863, 0.3167, 0.6313]]}}, "values": {"formation_energy_eV_per_atom": -1.796, "energy_above_hull_meV_per_atom": 79, "cohesive_energy_eV_per_atom": 3.5, "band_gap_eV": 0.28, "gap_is_direct": false, "least_direct_gap_eV": 0.4, "density_g_per_cm3": 3.26, "volume_Å3_per_atom": 30.0, "magnetic_order": "ferrimagnetic", "kind_of_order_is_decided_in_this_method": false, "net_moment_μB_per_formula_unit": 2.0, "formation_energy_with_spin_orbit_eV_per_atom": -1.795, "band_gap_with_spin_orbit_eV": 0.18, "dimensions_of_bonding": 3, "is_polar": false, "nearest_neighbours_Å": {"Ag–Cl": 2.37, "Np–Cl": 2.58, "K–Cl": 3.02}, "neighbours": {"K": "6 Cl (2 at 3.02, 2 at 3.03 and 2 at 3.15 Å) [KCl₆ octahedron, angles 82 to 99°]", "Ag": "6 Cl (2 at 2.37 and 4 at 2.84 Å, the nearest two 180° apart) [AgCl₆ octahedron, uneven bonds, angles 78 to 102°]", "Np": "6 Cl (2 at 2.58 and 4 at 2.62 Å) [NpCl₆ octahedron, angles 86 to 94°]", "Cl1": "1 Ag at 2.37 Å and 2 K at 3.02 Å", "Cl2": "1 Np at 2.58 Å and 2 K at 3.03 Å", "Cl3": "1 Np at 2.62 Å, 1 Ag at 2.84 Å and 1 K at 3.15 Å"}, "shortest_distances_of_other_pairs_Å": {"K–K": 3.93}, "lowest_mixture_of_other_formulas": [{"formula": "K2NpCl6", "space_group": "P2_1/c", "share_of_atoms": 0.656, "formation_energy_eV_per_atom": -2.307, "structure_is_from": "Alexandria"}, {"formula": "Ag3Cl5", "space_group": "C2/m", "share_of_atoms": 0.167, "formation_energy_eV_per_atom": -0.621, "structure_is_by_analogy": true}, {"formula": "KAgCl3", "space_group": "Pnma", "share_of_atoms": 0.104, "formation_energy_eV_per_atom": -1.326, "structure_is_from": "Alexandria"}, {"formula": "NpCl6", "space_group": "P-3m1", "share_of_atoms": 0.073, "formation_energy_eV_per_atom": -1.637, "structure_is_by_analogy": true}], "energy_above_that_mixture_meV_per_atom": 79}, "notes_on_the_results": {"notes": ["The crystal's relaxation moved far from the starting structure.", "Through its 6 Cl, Ag shares edges with 2 Np. Through its 6 Cl, Np shares edges with 2 Ag. That count leaves out K.", "The magnetic order is undecided, since the lowest states are too close to rank with confidence.", "The band gap is indirect, from the zone-boundary point k = (0.5, 0.5, 0) to Γ. Both edges of the gap belong to the majority spin. The least direct gap within one spin lies at Γ. r²SCAN puts the filled 5f levels of neptunium too high and the empty ones too low, so the real gap may be much wider than r²SCAN's, as it was by 1.5 to 2 eV in our tests of three dioxides. Here k is in the reciprocal axes of the conventional cell."]}, "run_times": {"relaxation_and_ground_state": ["The learned potential PET-OMat, first guess at the structure, which DFT may not use (12 atoms): 10 s on 4 vCPUs (AMD EPYC).", "r²SCAN+rVV10 single point, 2 runs (12 atoms): 5.9 min (60 k-points, light settings) and 7.8 min (24 k-points, spin-polarised) on 4 vCPUs (Intel Xeon).", "r²SCAN+rVV10 single point, 29 runs (spin-polarised): from 34 s (12 atoms, 72 k-points, light settings) to 8.6 min (24 atoms, 36 k-points, light settings) on 16 vCPUs, summing to 60 min.", "r²SCAN+rVV10 relaxation, 5 runs (spin-polarised): from 54 s (12 atoms, 96 k-points, 2 steps) to 14 min (12 atoms, 48 k-points, 21 steps) on 16 vCPUs, summing to 20 min.", "r²SCAN+rVV10 single point with band energies, 5 runs (12 atoms, spin-polarised): from 47 s (36 k-points, bands at 16 k-points) to 2.7 min (96 k-points, bands at 126 k-points) on 16 vCPUs (Intel Xeon), summing to 7.6 min.", "r²SCAN+rVV10+SOC single point with band energies, 2 runs (12 atoms, 36 k-points): 3.5 min (bands at 16 k-points) and 13 min (with a search for the band edges over many further k-points) on 16 vCPUs (Intel Xeon).", "Together these used 29 vCPU-hours."]}}